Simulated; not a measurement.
{"formula": "Sc4AuCBi", "space_group": "Cmcm", "property": "orbital make-up of the electronic states", "method": {"name": "r²SCAN, with Löwdin's projections of the states", "program": "our DFT code", "known_error": "In our tests on 61 crystals, our DFT code and VASP agreed within 0.05 eV on a centre and 1 point on a share nine times in ten, but another choice of orbitals often changes a share by 10 to 60% of itself, and typically moves a centre by 0.1 eV, or by 0.3 for an early metal's d and 0.7 for a metal's p."}, "notes": ["Our DFT code projects the states on free atoms' orbitals, made orthogonal by Löwdin's method, and our own script averages over energy, so counts and shares are approximate.", "A shell's centre is the mean energy of the middle 80% of its filled states, over all its element's atoms, and its marks are the means around their 10% and 90% points. Its count includes its share of the bonds, so a formally empty shell has one too.", "Energies are from the Fermi level, and states are counted down to −12 eV, or −17 for Sc 3d, C 2p, Bi 6s and Bi 6p. A shell may have gaps between its marks, so its centre is a mean and needn't be a level. Weight in a distant band can pull a mark far out, and the centre too.", "Densities of states are of both spins, and are converged to about 5%, except beside narrow peaks and in dips. Those at the Fermi level are averaged over about 0.1 eV, so beside a steep edge they take in its tail.", "The rest of the states lies in shells that aren't named, such as most elements' outer s, or in no orbital, as between the atoms. Most metals' empty p shells aren't projected on, so their neighbours' counts and shares take in part of that weight.", "The d shell of Sc is wide enough to take in part of the neighbours' states, so its weight in the filled states and at the Fermi level can be too high.", "These states are calculated without spin–orbit coupling, which would split Au 5d and Bi 6p."], "values": {"filled_shells": {"Sc 3d": {"electrons_per_atom": 1.8, "centre_eV": -2.14, "lower_mark_eV": null, "upper_mark_eV": -0.3}, "Au 5d": {"electrons_per_atom": 9.6, "centre_eV": -4.79, "lower_mark_eV": -5.1, "upper_mark_eV": -4.3}, "C 2p": {"electrons_per_atom": 3.5, "centre_eV": -2.65, "lower_mark_eV": -4.3, "upper_mark_eV": -1.6}, "Bi 6s": {"electrons_per_atom": 1.6, "centre_eV": -11.58, "lower_mark_eV": -11.9, "upper_mark_eV": -10.0}, "Bi 6p": {"electrons_per_atom": 4.0, "centre_eV": -2.98, "lower_mark_eV": -4.6, "upper_mark_eV": -1.8}}, "states_at_the_fermi_level_per_eV_per_atom": 0.49, "mean_states_per_eV_per_atom_in_ranges_from_the_fermi_level": {"−1.5 to 0 eV": 0.4, "−0.3 to 0 eV": 0.42, "0 to 0.3 eV": 0.67, "0 to 1.5 eV": 0.68}, "shares_at_the_fermi_level_percent": {"Sc 3d": 75, "Au 5d": 2, "Bi 6p": 2, "C 2p": 1, "the rest": 21}, "states_at_the_fermi_level_per_eV_per_atom_of_its_element": {"Sc 3d": 0.64, "Au 5d": 0.062, "C 2p": 0.043, "Bi 6s": 0.002, "Bi 6p": 0.059}}, "structure": {"cell": {"a": 6.348, "b": 14.342, "c": 6.315}, "sites": [["Sc", "4c", 0, 0.08, 0.25], ["Sc", "4c", 0, 0.4021, 0.25], ["Sc", "8d", 0.25, 0.25, 0], ["Au", "4c", 0, 0.884, 0.25], ["C", "4c", 0, 0.2469, 0.25], ["Bi", "4c", 0, 0.6056, 0.25]], "relaxed_in": "r²SCAN", "starting_structure": "a calculated one from the Alexandria database"}, "ground_state": {"method": "r²SCAN", "program": "our DFT code", "energy_above_hull_meV_per_atom": 45, "magnetic_order": "none"}, "notes_on_the_results": {"notes": ["Part of Sc 3d lies far down, among the s bands, which pull its lower mark down to −6.4 eV, so that isn't given as a value.", "Within 1.5 eV of the Fermi level the density of states, per eV and atom and averaged over about 0.1 eV, is highest (1.15) at −0.50 eV. It stays above half of that from −0.72 to −0.23 eV. Unaveraged, it is under 0.002, as in a gap or a very light band, from about −1.14 to −0.89 eV."]}, "run_times": {"this_property": ["Our DFT code, r²SCAN single point with density of states (14 atoms, 6×6×6 k-mesh, 1,584-point k-mesh for the density of states): 84 s on 16 vCPUs (Intel Xeon)."]}}